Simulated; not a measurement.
{"formula": "ZrSiO4", "space_group": "I4_1/amd", "property": "a dopant's or impurity's charge states, levels and formation energy", "of": {"defect": "Cu on Si's site"}, "series": ["Guests on Si's site in ZrSiO4 (I4_1/amd)", "Cu on Si's site in different crystals"], "results": {"r²SCAN": {"method": {"name": "r²SCAN supercell at one k-point, searched from several starting structures in PBEsol, corrected for its size, and set against HSE06's band edges, with the energies of the states that are stable or nearly so from a larger supercell of 252 atoms", "program": "VASP 6.6.1 for the supercells and the alignment of the band edges, and our DFT code for the host's permittivities, gap in HSE06 and competing phases, with our own scripts for the search, the relaxations and the size correction", "known_error": "As it's run here, against 45 measured levels of 3d metals on a site (19 in Si or Ge), this method was 0.21 eV off on average, or 17% of the gap (101% at worst), and mostly too high, where guessing mid-gap is 24% off. Any that it didn't find in the gap (8) count as at its edge. That missed our pass mark, since it often mistook the change from one guest to another. As it's run here, 30 levels of 3d metals were 0.19 eV from measured ones on average, or 22% of their mean depth, and mostly too high. Any that it didn't find in the gap (1) count as at its edge. The tests of the method as it's run here weren't blind: the calculation, and our rules for which values count, were refined after results on those cases had been seen, though nothing was fitted to them. With earlier builds and no larger supercell, a blind test passed our mark on 28 levels of Ti to Cu, nearly all in tetrahedral semiconductors, whose depths were 0.18 eV from measured ones on average (21% of the mean depth), though both in gaps of over 3.5 eV were 0.8 eV too high. Formation energies were checked only for 8 interstitial 3d metals in Si, and were 0.43 eV (16%) from measured ones on average, and mostly too low.", "formation_energies": "They are VASP's, all lowered by 0.09 eV, which is our DFT code's difference from it on single points at a charge of −2, each with its own elements. That is because VASP's PAW files here are lighter."}, "values": {"host_band_gap_in_HSE06_eV": 6.45, "stable_charges": [1, 0, -1, -2, -3], "transition_levels": [{"charges": "+1/0", "above_valence_band_eV": 0.8, "below_conduction_band_eV": 5.65}, {"charges": "0/-1", "above_valence_band_eV": 1.67, "below_conduction_band_eV": 4.78}, {"charges": "-1/-2", "above_valence_band_eV": 3.03, "below_conduction_band_eV": 3.42}, {"charges": "-2/-3", "above_valence_band_eV": 5.02, "below_conduction_band_eV": 1.43}], "formation_energy_with_fermi_level_at_valence_band_top_eV": {"+1": 2.87, "0": 3.67, "-1": 5.34, "-2": 8.36, "-3": 13.38}, "formation_energy_with_fermi_level_in_mid_gap_eV": 1.92, "growth_for_these_energies": {"favours_the_defect": "most", "chemical_potentials_from_elements_at_0_K_eV": {"Cu": -0.47, "Si": -7.11}, "in_equilibrium_with": ["O₂ gas at 1000 K and 1 bar", "solid CuO from the Materials Project", "solid ZrO₂ from the Materials Project"]}, "unpaired_electrons": {"+1": null, "0": 3, "-1": 2, "-2": 1, "-3": 0}, "capture_of_a_carrier": {"charge_before": -1, "captures": "electron", "zero_phonon_line_eV": 3.42, "relaxation_energy_eV": 0.94, "mean_phonon_energy_meV": 75, "huang_rhys_factor": 12.6, "classical_barrier_to_nonradiative_capture_eV": 1.63, "emission_peak_if_radiative_eV": 2.48, "emission_width_at_300_K_eV": 0.66}}, "bader_charges": {"method": "Bader's partition of r²SCAN's density in our DFT code, on VASP's structures and spins, in units of e. They are usually much smaller than formal charges.", "by_the_cell's_charge": {"+1": {"guest": 1.49, "atom_that_it_replaces": 3.32, "nearest_neighbours": [{"element": "O", "count": 4, "mean_charge": -0.97, "in_the_perfect_crystal": -1.52}]}, "0": {"guest": 1.49, "atom_that_it_replaces": 3.32, "nearest_neighbours": [{"element": "O", "count": 4, "mean_charge": -1.07, "in_the_perfect_crystal": -1.52}]}, "−1": {"guest": 1.42, "atom_that_it_replaces": 3.32, "nearest_neighbours": [{"element": "O", "count": 4, "mean_charge": -1.17, "in_the_perfect_crystal": -1.52}]}, "−2": {"guest": 1.21, "atom_that_it_replaces": 3.32, "nearest_neighbours": [{"element": "O", "count": 4, "mean_charge": -1.24, "in_the_perfect_crystal": -1.52}]}, "−3": {"guest": 0.83, "atom_that_it_replaces": 3.32, "nearest_neighbours": [{"element": "O", "count": 4, "mean_charge": -1.25, "in_the_perfect_crystal": -1.52}]}}}, "second_code": {"method": "Our DFT code repeated the stable states in r²SCAN as single points on VASP's structures and spins, with its own PAW files and its own energies of the elements. It then searched each for a lower electronic state, with the spin free and the atoms held. The structures, the band edges, any change in a larger supercell and any hydrogen-like estimate are taken from the first calculation, so those aren't checked.", "levels_above_valence_band": {"(+1/0)": {"VASP_eV": 0.8, "dft_eV": 0.8, "difference_as_percent_of_the_gap": 0.1}, "(0/−1)": {"VASP_eV": 1.67, "dft_eV": 1.68, "difference_as_percent_of_the_gap": 0.2}, "(−1/−2)": {"VASP_eV": 3.03, "dft_eV": 3.05, "difference_as_percent_of_the_gap": 0.3}, "(−2/−3)": {"VASP_eV": 5.02, "dft_eV": 5.03, "difference_as_percent_of_the_gap": 0.2}}, "formation_energy_from_the_elements_in_mid_gap": {"VASP_eV": 8.64, "dft_eV": 8.55, "difference_as_percent": -1.0}, "search_by_charge": {"+1": "It found no state more than 0.05 eV lower.", "0": "It found no state more than 0.05 eV lower.", "−1": "It found no state more than 0.05 eV lower.", "−2": "It found no state more than 0.05 eV lower.", "−3": "It found no state more than 0.05 eV lower."}}, "g0w0": {"method": "Our DFT code ran G₀W₀ from r²SCAN, without spin–orbit coupling, on the host's own cell, with a k-mesh of 3×3×3, and on the defect's closed shells, with the supercell's 96 sites and one k-point. A closed shell's quasiparticle gives the level with the atoms held, and our own code corrects that for the cell's size, taking its charge as a point. VASP's energy of the relaxation that follows is added where an electron leaves, and subtracted where one arrives. A level that takes several electrons at once is the mean of its steps. These levels weren't converged in the cell's size or checked against measurements, and a d or f level can depend strongly on the functional from which G₀W₀ starts.", "host's_gap_eV": 7.19, "levels": {"(−2/−3)": {"r²SCAN's_level_as_percent_of_HSE06's_gap": 78, "G₀W₀'s_level_above_its_valence_band_eV": 6.05, "as_percent_of_its_gap": 84, "steps": [{"from_charge": -3, "to_charge": -2, "G₀W₀'s_level_with_the_atoms_held_eV": 5.08, "r²SCAN's_relaxation_energy_eV": 0.96}]}}}}, "HSE06": {"method": {"name": "HSE06 supercell at one k-point, with the atoms relaxed from where r²SCAN left them after a search in PBEsol, and also from where the other hybrid did, and corrected for its size, with r²SCAN's changes of energy in a larger supercell of 252 atoms", "program": "Our DFT code, after the semilocal runs in VASP 6.6.1, with our own scripts for the search, the relaxations and the size correction", "known_error": "As it's run here, against 45 measured levels of 3d metals on a site (19 in Si or Ge), this method was 0.18 eV off on average, or 16% of the gap (101% at worst), where guessing mid-gap is 24% off. Any that it didn't find in the gap (7) count as at its edge. That missed our pass mark, since it often mistook the change from one guest to another. As it's run here, 30 levels of 3d metals were 0.18 eV from measured ones on average, or 21% of their mean depth. Any that it didn't find in the gap (5) count as at its edge. The tests of the method as it's run here weren't blind: the calculation, and our rules for which values count, were refined after results on those cases had been seen, though nothing was fitted to them."}, "values": {"host_band_gap_eV": 6.46, "stable_charges": [1, 0, -1, -2, -3], "transition_levels": [{"charges": "+1/0", "above_valence_band_eV": 0.5, "below_conduction_band_eV": 5.96}, {"charges": "0/-1", "above_valence_band_eV": 1.16, "below_conduction_band_eV": 5.3}, {"charges": "-1/-2", "above_valence_band_eV": 2.6, "below_conduction_band_eV": 3.86}, {"charges": "-2/-3", "above_valence_band_eV": 5.26, "below_conduction_band_eV": 1.2}], "capture_of_a_carrier": {"charge_before": -1, "captures": "electron", "zero_phonon_line_eV": 3.86, "relaxation_energy_eV": 1.09, "mean_phonon_energy_meV": 84, "huang_rhys_factor": 13.0, "emission_peak_if_radiative_eV": 2.77, "emission_width_at_300_K_eV": 0.74}}}, "DD-RSH-CAM": {"method": {"name": "DD-RSH-CAM supercell at one k-point, with the atoms relaxed from where r²SCAN left them after a search in PBEsol, and also from where the other hybrid did, and corrected for its size, with r²SCAN's changes of energy in a larger supercell of 252 atoms", "program": "Our DFT code, after the semilocal runs in VASP 6.6.1, with our own scripts for the search, the relaxations and the size correction", "known_error": "As it's run here, against 42 measured levels of 3d metals on a site (19 in Si or Ge), this method was 0.23 eV off on average, or 19% of the gap (89% at worst), where guessing mid-gap is 24% off. Any that it didn't find in the gap (7) count as at its edge. That missed our pass mark, since it often mistook the change from one guest to another. It gave no value for 3 more. As it's run here, 27 levels of 3d metals were 0.44 eV from measured ones on average, or 51% of their mean depth. We count that as a miss. Any that it didn't find in the gap (7) count as at its edge. It gave no value for 3 more, which may be the harder ones. The tests of the method as it's run here weren't blind: the calculation, and our rules for which values count, were refined after results on those cases had been seen, though nothing was fitted to them."}, "values": {"host_band_gap_eV": 8.0, "stable_charges": [1, 0, -1, -2, -3], "transition_levels": [{"charges": "+1/0", "above_valence_band_eV": 1.82, "below_conduction_band_eV": 6.18}, {"charges": "0/-1", "above_valence_band_eV": 2.43, "below_conduction_band_eV": 5.57}, {"charges": "-1/-2", "above_valence_band_eV": 3.09, "below_conduction_band_eV": 4.91}, {"charges": "-2/-3", "above_valence_band_eV": 7.28, "below_conduction_band_eV": 0.72}], "capture_of_a_carrier": {"charge_before": -1, "captures": "electron", "zero_phonon_line_eV": 4.91, "relaxation_energy_eV": 1.32, "mean_phonon_energy_meV": 93, "huang_rhys_factor": 14.1, "classical_barrier_to_nonradiative_capture_eV": 2.44, "emission_peak_if_radiative_eV": 3.59, "emission_width_at_300_K_eV": 0.85}}}}, "formation_energy_from_the_elements_in_mid_gap": {"about": "The guest comes from its element at 0 K, and any atom that it replaces returns to its own, so no compound limits their chemical potentials. The Fermi level is in the middle of HSE06's gap, and each method has its own lowest charge there. The elements have r²SCAN's structures and magnetic orders in each method, but for weak moments and moves worth under 0.05 eV, and any change that r²SCAN found in a larger supercell is added in each. Unless it's noted otherwise, the r²SCAN and rev-vdW-DF2 values are VASP's, shifted by our DFT code's difference from it on single points in r²SCAN. The HSE06 value comes from the same code and supercells as its levels, with no dispersion forces. The rev-vdW-DF2 value comes from single points in VASP on r²SCAN's structures and spins, at each charge within 0.5 eV of the lowest in r²SCAN. HSE06's and rev-vdW-DF2's formation energies haven't been checked against measurements.", "r²SCAN": {"program": "VASP, shifted towards our DFT code", "charge": -2, "energy_eV": 8.55}, "HSE06": {"program": "our DFT code", "charge": -2, "energy_eV": 8.27, "by_charge_with_fermi_level_at_valence_band_top_eV": {"+1": 10.47, "0": 10.97, "−1": 12.13, "−2": 14.73, "−3": 19.99}}, "rev-vdW-DF2": {"program": "VASP, shifted towards our DFT code", "charge": -2, "energy_eV": 8.41}, "agreement": {"on_the_sign": "they agree", "spread_eV": 0.28, "spread_as_percent_of_the_mean_size": 3}}, "explaining_quantities": {"about": "These are for the first supercell, and the charges that came out stable, except those whose energy is only an estimate. Each functional relaxes from the last one's structure, and stops once it's predicted to gain under 8 meV more (16 in r²SCAN, after its first step), so distances may be a few hundredths of an Å off its own minimum, or still the last one's. One k-point can split bonds that should be equal, by as much as 6% for a soft centre in a narrow gap, and so a splitting of that size doesn't show a real distortion. A guest's move off its site may be false too. Orbitals are Kohn–Sham ones at the supercell's one k-point, which misses the band edges, and count from that functional's own valence-band top with no correction for the cell's charge, so they aren't transition levels. The nearest atoms needn't all be bonded.", "host_band_edges_on_r²SCAN's_structure_with_the_mean_potentials_aligned": {"r²SCAN": {"valence_band_top_eV": 0.0, "conduction_band_bottom_eV": 5.23}, "HSE06": {"valence_band_top_eV": -0.82, "conduction_band_bottom_eV": 5.63}}, "host_static_permittivity_in_r²SCAN_principal_values": [11.9, 12.6, 12.6], "r²SCAN": {"moments_and_shares": "within VASP's atomic spheres", "nearest_atoms_of_the_replaced_atom_Å": {"O": [1.62, 1.62, 1.62, 1.62]}, "by_charge": {"+1": {"is_settled": false, "nearest_atoms_Å": {"O": [1.77, 1.77, 1.77, 1.77]}, "guest_off_its_site_Å": 0.0, "largest_move_of_a_host_atom_Å": 0.17, "the_cell's_moment_μB": 4, "moment_on_the_guest_μB": 1.08, "highest_filled_orbital": {"eV": 0.03, "percent_on_the_guest": 0}, "lowest_empty_orbital": {"eV": 0.16, "percent_on_the_guest": 16}}, "0": {"no_atom_moved_in_this_functional": true, "nearest_atoms_Å": {"O": [1.77, 1.77, 1.77, 1.77]}, "guest_off_its_site_Å": 0.0, "largest_move_of_a_host_atom_Å": 0.17, "the_cell's_moment_μB": 3, "moment_on_the_guest_μB": 1.08, "highest_filled_orbital": {"eV": 0.09, "percent_on_the_guest": 16}, "lowest_empty_orbital": {"eV": 0.66, "percent_on_the_guest": 38}}, "-1": {"nearest_atoms_Å": {"O": [1.8, 1.8, 1.81, 1.81]}, "guest_off_its_site_Å": 0.01, "largest_move_of_a_host_atom_Å": 0.23, "the_cell's_moment_μB": 2, "moment_on_the_guest_μB": 0.95, "highest_filled_orbital": {"eV": 0.76, "percent_on_the_guest": 43}, "lowest_empty_orbital": {"eV": 1.8, "percent_on_the_guest": 54}}, "-2": {"nearest_atoms_Å": {"O": [1.84, 1.84, 1.86, 1.87]}, "guest_off_its_site_Å": 0.04, "largest_move_of_a_host_atom_Å": 0.33, "the_cell's_moment_μB": 1, "moment_on_the_guest_μB": 0.67, "highest_filled_orbital": {"eV": 1.87, "percent_on_the_guest": 65}, "lowest_empty_orbital": {"eV": 3.16, "percent_on_the_guest": 70}}, "-3": {"nearest_atoms_Å": {"O": [1.87, 1.89, 1.9, 1.92]}, "guest_off_its_site_Å": 0.06, "largest_move_of_a_host_atom_Å": 0.3, "the_cell's_moment_μB": 0, "highest_filled_orbital": {"eV": 3.71, "percent_on_the_guest": 80}, "lowest_empty_orbital": {"eV": 5.25, "percent_on_the_guest": 0}}}}, "HSE06": {"moments_and_shares": "Hirshfeld's and Voronoi's, in our DFT code", "nearest_atoms_of_the_replaced_atom_Å": {"O": [1.62, 1.62, 1.62, 1.62]}, "by_charge": {"+1": {"nearest_atoms_Å": {"O": [1.84, 1.84]}, "guest_off_its_site_Å": 0.22, "largest_move_of_a_host_atom_Å": 0.25, "the_cell's_moment_μB": 4, "moment_on_the_guest_μB": 1.06, "highest_filled_orbital": {"eV": -0.06, "percent_on_the_guest": 1}, "lowest_empty_orbital": {"eV": 1.54, "percent_on_the_guest": 6}}, "0": {"nearest_atoms_Å": {"O": [1.77, 1.77, 1.77, 1.77]}, "guest_off_its_site_Å": 0.0, "largest_move_of_a_host_atom_Å": 0.17, "the_cell's_moment_μB": 3, "moment_on_the_guest_μB": 1.17, "highest_filled_orbital": {"eV": 0.01, "percent_on_the_guest": 7}, "lowest_empty_orbital": {"eV": 1.71, "percent_on_the_guest": 30}}, "-1": {"nearest_atoms_Å": {"O": [1.8, 1.8, 1.8, 1.8]}, "guest_off_its_site_Å": 0.01, "largest_move_of_a_host_atom_Å": 0.22, "the_cell's_moment_μB": 2, "moment_on_the_guest_μB": 1.08, "highest_filled_orbital": {"eV": 0.42, "percent_on_the_guest": 21}, "lowest_empty_orbital": {"eV": 3.21, "percent_on_the_guest": 52}}, "-2": {"nearest_atoms_Å": {"O": [1.85, 1.85, 1.87, 1.87]}, "guest_off_its_site_Å": 0.04, "largest_move_of_a_host_atom_Å": 0.32, "the_cell's_moment_μB": 1, "moment_on_the_guest_μB": 0.76, "highest_filled_orbital": {"eV": 1.36, "percent_on_the_guest": 42}, "lowest_empty_orbital": {"eV": 5.25, "percent_on_the_guest": 70}}, "-3": {"nearest_atoms_Å": {"O": [1.89, 1.91, 1.92, 1.94]}, "guest_off_its_site_Å": 0.05, "largest_move_of_a_host_atom_Å": 0.32, "the_cell's_moment_μB": 0, "highest_filled_orbital": {"eV": 3.67, "percent_on_the_guest": 74}, "lowest_empty_orbital": {"eV": 6.48, "percent_on_the_guest": 0}}}}, "DD-RSH-CAM": {"moments_and_shares": "Hirshfeld's and Voronoi's, in our DFT code", "nearest_atoms_of_the_replaced_atom_Å": {"O": [1.62, 1.62, 1.62, 1.62]}, "by_charge": {"+1": {"nearest_atoms_Å": {"O": [1.79, 1.96, 2.0]}, "guest_off_its_site_Å": 0.5, "largest_move_of_a_host_atom_Å": 0.42, "the_cell's_moment_μB": 4, "moment_on_the_guest_μB": 0.94, "highest_filled_orbital": {"eV": 0.07, "percent_on_the_guest": 4}, "lowest_empty_orbital": {"eV": 3.97, "percent_on_the_guest": 6}}, "0": {"nearest_atoms_Å": {"O": [1.77, 1.77, 2.01, 2.03]}, "guest_off_its_site_Å": 0.58, "largest_move_of_a_host_atom_Å": 0.38, "the_cell's_moment_μB": 3, "moment_on_the_guest_μB": 0.91, "highest_filled_orbital": {"eV": 0.16, "percent_on_the_guest": 7}, "lowest_empty_orbital": {"eV": 4.66, "percent_on_the_guest": 3}}, "-1": {"nearest_atoms_Å": {"O": [1.78, 1.78, 1.79, 1.79]}, "guest_off_its_site_Å": 0.03, "largest_move_of_a_host_atom_Å": 0.21, "the_cell's_moment_μB": 2, "moment_on_the_guest_μB": 1.35, "highest_filled_orbital": {"eV": 0.18, "percent_on_the_guest": 4}, "lowest_empty_orbital": {"eV": 5.64, "percent_on_the_guest": 62}}, "-2": {"nearest_atoms_Å": {"O": [1.86, 1.86, 1.87, 1.87]}, "guest_off_its_site_Å": 0.03, "largest_move_of_a_host_atom_Å": 0.31, "the_cell's_moment_μB": 1, "moment_on_the_guest_μB": 0.88, "highest_filled_orbital": {"eV": 0.83, "percent_on_the_guest": 23}, "lowest_empty_orbital": {"eV": 7.98, "percent_on_the_guest": 0}}, "-3": {"nearest_atoms_Å": {"O": [1.9, 1.92, 1.93, 1.95]}, "guest_off_its_site_Å": 0.05, "largest_move_of_a_host_atom_Å": 0.34, "the_cell's_moment_μB": 0, "highest_filled_orbital": {"eV": 3.32, "percent_on_the_guest": 71}, "lowest_empty_orbital": {"eV": 7.98, "percent_on_the_guest": 0}}}}}, "structure": {"host": {"relaxed_in": "r²SCAN", "relaxed_by": "our DFT code", "origin_choice": 2, "cell": {"a": 6.623, "c": 5.988}, "sites": [["Zr", "4a", 0, 0.75, 0.125], ["Si", "4b", 0, 0.25, 0.375], ["O", "16h", 0, 0.066, 0.1958]], "starting_structure": "a measured one from the Crystallography Open Database"}, "defect_in_r²SCAN": {"supercell_vectors_Å": [[6.623, -6.623, 5.988], [6.623, 6.623, 5.988], [-6.623, -6.623, 5.988]], "the_16_nearest_atoms_from_the_guest_by_charge_Å": {"+1, not settled": [["O", 0.0, 1.27, -1.23], ["O", 1.27, -0.01, 1.23], ["O", 0.0, -1.27, -1.23], ["O", -1.28, 0.0, 1.23], ["Zr", 0.0, 0.0, 3.07], ["Zr", 0.0, 0.0, -3.07], ["O", 0.0, 2.08, 2.57], ["O", 2.08, 0.0, -2.57], ["O", 0.0, -2.08, 2.57], ["O", -2.08, 0.0, -2.57], ["O", 3.28, 1.21, -0.42], ["O", 1.21, 3.28, 0.41], ["O", -1.22, -3.28, 0.41], ["O", -1.22, 3.28, 0.41], ["O", -3.29, 1.21, -0.42], ["O", 1.21, -3.29, 0.42]], "0": [["O", 0.0, 1.27, -1.23], ["O", 1.27, 0.0, 1.23], ["O", 0.0, -1.27, -1.23], ["O", -1.28, -0.01, 1.23], ["Zr", 0.0, 0.0, 3.03], ["Zr", 0.0, 0.0, -3.03], ["O", 0.0, 2.09, 2.58], ["O", 2.09, 0.0, -2.58], ["O", -2.1, 0.0, -2.58], ["O", 0.0, -2.1, 2.58], ["O", 3.29, 1.22, -0.42], ["O", 1.22, 3.29, 0.42], ["O", -3.3, 1.22, -0.42], ["O", 1.22, -3.3, 0.42], ["O", 3.3, -1.22, -0.42], ["O", -1.22, -3.3, 0.42]], "-1": [["O", 0.02, -1.26, -1.29], ["O", -1.26, 0.01, 1.29], ["O", 0.01, 1.27, -1.29], ["O", 1.27, 0.01, 1.29], ["Zr", 0.01, 0.01, -3.02], ["Zr", 0.01, 0.01, 3.02], ["O", 0.01, -2.1, 2.6], ["O", -2.1, 0.01, -2.6], ["O", 0.01, 2.12, 2.6], ["O", 2.12, 0.01, -2.6], ["O", -3.27, -1.21, -0.42], ["O", -1.21, -3.27, 0.42], ["O", -3.27, 1.23, -0.42], ["O", 1.23, -3.27, 0.42], ["O", 3.29, -1.21, -0.42], ["O", -1.21, 3.29, 0.42]], "-2": [["O", -0.23, 1.27, -1.32], ["O", 1.27, -0.23, 1.32], ["O", 0.15, -1.32, -1.31], ["O", -1.32, 0.15, 1.31], ["Zr", -0.03, -0.03, -2.98], ["Zr", -0.03, -0.03, 2.98], ["O", 0.02, 2.09, 2.6], ["O", 2.09, 0.02, -2.6], ["O", -0.09, -2.16, 2.61], ["O", -2.16, -0.09, -2.61], ["O", 3.23, 1.18, -0.41], ["O", 1.18, 3.23, 0.41], ["O", 3.27, -1.27, -0.44], ["O", -1.27, 3.27, 0.45], ["O", -3.3, -1.24, -0.41], ["O", -1.24, -3.3, 0.41]], "-3": [["O", -0.02, 1.3, -1.35], ["O", 1.34, -0.09, 1.33], ["O", -1.36, -0.08, 1.32], ["O", -0.02, -1.39, -1.32], ["Zr", -0.02, -0.06, 2.92], ["Zr", -0.01, -0.06, -2.94], ["O", -0.01, 2.06, 2.58], ["O", 2.11, -0.06, -2.61], ["O", -2.14, -0.06, -2.61], ["O", -0.02, -2.19, 2.59], ["O", 1.22, 3.24, 0.42], ["O", -1.24, 3.24, 0.42], ["O", 3.28, 1.17, -0.45], ["O", -3.31, 1.17, -0.45], ["Si", -0.01, 3.24, 1.47], ["O", 3.29, -1.29, -0.45]]}}}, "notes": {"on all the methods": ["Charges from +1 to −3 were calculated, in a supercell of 96 atoms whose images lie 11.1 Å apart. There, at one mean-value k-point, away from Γ, VASP relaxed 41 defect structures with PBEsol, and then, with r²SCAN, the best at each charge that the defect held. A relaxation stops, often at its first step in the second functional, once it is predicted to gain under 4 meV more in the first or 8 meV in the second (16 after its first step), and that gain is counted. One that runs out of steps may have up to 50 meV left. The size correction (after Kumagai and Oba) uses a static permittivity of 11.9 to 12.6 by axis. Of the structures in PBEsol, 20 began from random distortions, at charges of +1, 0, −1, −2 and −3. Where PBEsol left other forms near the best there, the lowest few were relaxed in r²SCAN too. That stage found no clearly lower state that is counted. Since the first supercell's size can decide between close structures, one more of them, at a charge of −3, was relaxed in r²SCAN in a larger one too. No clearly lower state came of that.", "Only the nearest neighbours are listed, so longer bonds may be left out.", "Every value leaves out spin–orbit coupling, which in r²SCAN hardly changes the host's gap.", "The host was relaxed with its symmetry kept. On a coarser k-mesh that both codes took, VASP's gap with the supercell's PAW files differs from our DFT code's in HSE06 by +0.007 eV (+0.1%), and in DD-RSH-CAM by +0.024 eV (+0.3%).", "DD-RSH-CAM's share of exact exchange comes from the electronic permittivity in r²SCAN, and wasn't made self-consistent. Fitted to the screening in the random-phase approximation on r²SCAN's bands, its inverse range is 1.47 Å⁻¹.", "The search can still miss a lower structure. In 91 settled defects of a random sample, twelve further random starting structures at each charge that they held lowered the least energy at some Fermi level by over 0.1 eV in 11, in r²SCAN's first supercell. The median of those falls was 0.4 eV (17% of the gap), and the largest 1.9 eV. Counting unstable charges too, 27 of 424 states fell by over 0.1 eV. This record's values include no such further random structures.", "To scale any error here, 0.1 eV is 1.6% of this crystal's gap in HSE06. The tests and other runs of ours that the methods' notes cite mostly used earlier builds of the programs."], "on r²SCAN": ["Aligned by the mean electrostatic potential, HSE06's valence-band top lies 0.82 eV below r²SCAN's, and its conduction-band bottom 0.40 eV above r²SCAN's, whose gap is 5.23 eV with the supercell's settings. Unless it is said below, a deep level stays put while those edges move, so its depth changes by that edge's shift.", "With r²SCAN, VASP also relaxed the states that are stable or nearly so in a larger supercell, of 252 atoms whose images lie 14.5 Å apart, and corrected them likewise. That changed their energies by +0.01 eV at +1, −0.01 eV at 0, +0.01 eV at −1, +0.04 eV at −2 and +0.04 eV at −3. The results include those changes, while the structures and the relaxation that follows a capture are the first cell's. Any other charge takes the change of the nearest one that was repeated. Counting from the valence-band top, the first cell alone gave (+1/0) at 0.81 eV; (0/−1) at 1.65 eV; (−1/−2) at 3.00 eV; (−2/−3) at 5.02 eV.", "At a charge of −3, it has 4 O at 1.87 to 1.92 Å, where Si had 4 O at 1.62 Å. At a charge of −2, with one unpaired electron and 68% of the atoms' spin on one Cu, it has 4 O at 1.85 Å, where Si had 4 O at 1.62 Å. At a charge of −1, with two unpaired electrons and 50% of the atoms' spin on one Cu, it has 4 O at 1.81 Å, where Si had 4 O at 1.62 Å. At a charge of 0, with three unpaired electrons and 38% of the atoms' spin on one Cu, it has 4 O at 1.77 Å, where Si had 4 O at 1.62 Å. At a charge of +1, with four unpaired electrons and 84% of the atoms' spin on one Cu and four O, it has 4 O at 1.77 Å, where Si had 4 O at 1.62 Å.", "At a charge of −1 the defect can capture an electron from the conduction-band bottom, which frees 3.42 eV. The atoms then move, by 2.1 amu^½ Å in mass-weighted distance, and give 0.94 eV to phonons, so the emission peaks at 2.48 eV. Of that relaxation, 0.35 eV is the correction for the cell's size, mostly for the ions' polarisation beyond it. The motion and its forces are only those within the cell. By the forces that set off that motion, the phonons' mean energy is 75 meV, and so the Huang–Rhys factor is 13. That makes the band 0.63 eV wide at half its height in the cold, and 0.66 eV at 300 K. The two states' parabolas cross 1.6 eV up, which is the classical barrier to capture without light. Any error in HSE06's gap passes into these energies. Stiff modes rule the phonons' mean energy, so the Huang–Rhys factor is a lower bound. This isn't the light of a transition within Cu's own d or f shells, which wasn't calculated. The electron is taken from its band's edge, though by this method it first traps itself in this crystal, by 0.57 eV, which would lower the zero-phonon line by as much. In our tests of an earlier version of this method in GaN, emission peaks were 0.15 to 0.9 eV too low, or 4 to 26% of its gap.", "Where Cu has a partly filled d or f shell, its levels are less sure, since r²SCAN misplaces such a shell. The spin isn't settled, since in the first supercell, with two unpaired electrons the charge of +1 lies only about 0.11 eV higher than with four.", "O₂ is taken as no richer than at 1000 K and 1 bar, and all else is at 0 K. With the Fermi level less than 2.27 eV below the conduction-band bottom its energy is below zero, so it would form until it had pushed the Fermi level back.", "The level (+1/0) lies inside r²SCAN's own valence band, and would leave the gap if it moved with that edge to HSE06's. HSE06 often makes so wide a gap too narrow, by a few tenths of an eV or, in the widest, by over 2 eV, so levels may lie further from one edge or both than is given, and one just inside the true gap may be missed. The edges' error also passes into the formation energies of charged states, and of those with a shallow or localised carrier.", "The chemical potentials rest on energies at 0 K in r²SCAN, by our DFT code, of the elements, the host and any competing phases, each relaxed within its symmetry and searched for lower magnetic states in small cells. Those phases were picked from lists of known and predicted crystals by earlier calculations and learned potentials' estimates, so one may have been missed. Unmeasured cells that seem to be only the host with a little of the guest weren't counted."], "on HSE06": ["Our DFT code then relaxed the perfect cell and nine of the defect's structures in HSE06, on the same lattice. The perfect cell's atoms moved by up to 0.01 Å, which gained 0.01 eV, and the defect's structures were given the same moves beforehand. The valence-band top and the gap of 6.46 eV are HSE06's by our DFT code for the crystal's own cell, whose atoms were relaxed likewise, but on a k-mesh and with its symmetry kept. That widened the gap by 0.01 eV.", "At each structure's end our DFT code searched for a lower electronic state, with the net spin free. The atoms were held in that search, so it can miss a state that is lower only once they have moved. For the states that count it found none more than 0.03 eV lower.", "At a charge of +1 the defect was also relaxed from the structure and spin that it has in DD-RSH-CAM, which gave the state that counts, whose gain on relaxing is from there. At a charge of 0 the defect was also relaxed from the structure and spin that it has in DD-RSH-CAM, which gave no clearly lower state that it holds tightly.", "With r²SCAN, VASP also relaxed the states that are stable or nearly so in a larger supercell, of 252 atoms whose images lie 14.5 Å apart, and corrected them likewise. That changed their energies by +0.01 eV at +1, −0.01 eV at 0, +0.01 eV at −1, +0.04 eV at −2 and +0.04 eV at −3. HSE06 wasn't run in that cell, and its energies at those charges are given the same changes. Any other charge takes the change of the nearest one that was repeated.", "As the Fermi level rises through the gap, the defect's charge goes from +1 to 0, then −1, then −2, then −3. (+1/0) lies 0.50 eV above the valence-band top and 5.96 eV below the conduction-band bottom. (0/−1) lies 1.16 eV above the valence-band top and 5.30 eV below the conduction-band bottom. (−1/−2) lies 2.60 eV above the valence-band top and 3.86 eV below the conduction-band bottom. (−2/−3) lies 5.26 eV above the valence-band top and 1.20 eV below the conduction-band bottom.", "Counting from the valence-band top, the study from r²SCAN's energies, in HSE06's gap of 6.45 eV on r²SCAN's structure, has (+1/0) at 0.80 eV; (0/−1) at 1.67 eV; (−1/−2) at 3.03 eV; (−2/−3) at 5.02 eV.", "At a charge of −3, it has 4 O at 1.89 to 1.94 Å, where Si had 4 O at 1.62 Å. At a charge of −2, with one unpaired electron and 76% of the atoms' spin on one Cu, it has 4 O at 1.86 Å, where Si had 4 O at 1.62 Å. At a charge of −1, with two unpaired electrons and 54% of the atoms' spin on one Cu, it has 4 O at 1.80 Å, where Si had 4 O at 1.62 Å. At a charge of 0, with three unpaired electrons and 39% of the atoms' spin on one Cu, it has 4 O at 1.77 Å, where Si had 4 O at 1.62 Å.", "The defect's own relaxation in HSE06 gained 0.35 eV at +1, 0.01 eV at 0, 0.01 eV at −1, 0.01 eV at −2 and 0.02 eV at −3.", "At a charge of −1 the defect can capture an electron from the conduction-band bottom, which frees 3.86 eV. The atoms then move, by 2.0 amu^½ Å in mass-weighted distance, and give 1.09 eV to phonons, so the emission peaks at 2.77 eV. Of that relaxation, 0.35 eV is the correction for the cell's size, mostly for the ions' polarisation beyond it. The motion and its forces are only those within the cell. By the forces that set off that motion, the phonons' mean energy is 84 meV, and so the Huang–Rhys factor is 13. That makes the band 0.71 eV wide at half its height in the cold, and 0.74 eV at 300 K. The two states' parabolas cross 1.8 eV up, which is the classical barrier to capture without light. Any error in HSE06's gap passes into these energies. Stiff modes rule the phonons' mean energy, so the Huang–Rhys factor is a lower bound. This isn't the light of a transition within Cu's own d or f shells, which wasn't calculated. This hybrid's light, as it's calculated here, wasn't checked against measurement.", "Where Cu has a partly filled d or f shell, its levels are less sure, since its starting structures and spins come from semilocal functionals, and a hybrid too can misplace such a shell.", "HSE06 often makes so wide a gap too narrow, by a few tenths of an eV or, in the widest, by over 2 eV, so levels may lie further from one edge or both than is given, and one just inside the true gap may be missed.", "The search can miss holes that are trapped on separate anions, and the hybrid was given a further start for them only where its notes say so, on one choice of atoms. So a state with several holes may lie lower than any here, by some tenths of an eV or more, which would move or add levels on the valence band's side."], "on DD-RSH-CAM": ["Our DFT code then relaxed the perfect cell and eight of the defect's structures in DD-RSH-CAM, on the same lattice. The perfect cell's atoms moved by up to 0.01 Å, which gained 0.12 eV, and the defect's structures were given the same moves beforehand. The valence-band top and the gap of 8.00 eV are DD-RSH-CAM's by our DFT code for the crystal's own cell, whose atoms were relaxed likewise, but on a k-mesh and with its symmetry kept. That narrowed the gap by 0.01 eV. DD-RSH-CAM's share of exact exchange falls from 100% at short range to 26% at long range, which is the inverse of the crystal's electronic permittivity, and is half way between at 0.3 Å. Where a band edge is made of d levels whose shell isn't full, DD-RSH-CAM's gap can be far too wide: by 1 to 3 eV in the monoxides from MnO to NiO (Liu et al., 2020, J. Phys.: Condens. Matter 32, 015502). In our tests it is 0.7 eV too wide in TiO₂, whose shell is empty, and in LiCoO₂, whose cobalt has no moment, it is 6.5 eV where HSE06 gives 4.2.", "At each structure's end our DFT code searched for a lower electronic state, with the net spin free. The atoms were held in that search, so it can miss a state that is lower only once they have moved. At a charge of 0 the state that counts is that search's, with three unpaired electrons, and lies 0.08 eV below the state with one unpaired electron from which the search began, which is part of its gain on relaxing.", "At a charge of +1 the defect was also relaxed from the structure and spin that it has in HSE06, which gave no clearly lower state that it holds tightly.", "With r²SCAN, VASP also relaxed the states that are stable or nearly so in a larger supercell, of 252 atoms whose images lie 14.5 Å apart, and corrected them likewise. That changed their energies by +0.01 eV at +1, −0.01 eV at 0, +0.01 eV at −1, +0.04 eV at −2 and +0.04 eV at −3. DD-RSH-CAM wasn't run in that cell, and its energies at those charges are given the same changes. Any other charge takes the change of the nearest one that was repeated.", "As the Fermi level rises through the gap, the defect's charge goes from +1 to 0, then −1, then −2, then −3. (+1/0) lies 1.82 eV above the valence-band top and 6.18 eV below the conduction-band bottom. (0/−1) lies 2.43 eV above the valence-band top and 5.57 eV below the conduction-band bottom. (−1/−2) lies 3.09 eV above the valence-band top and 4.91 eV below the conduction-band bottom. (−2/−3) lies 7.28 eV above the valence-band top and 0.72 eV below the conduction-band bottom.", "Counting from the valence-band top, the study from r²SCAN's energies, in HSE06's gap of 6.4 eV, has (+1/0) at 0.80 eV; (0/−1) at 1.67 eV; (−1/−2) at 3.03 eV; (−2/−3) at 5.02 eV. That puts (+1/0) 5.65 eV, (0/−1) 4.78 eV, (−1/−2) 3.42 eV and (−2/−3) 1.43 eV below HSE06's conduction-band bottom.", "At a charge of −3, it has 4 O at 1.90 to 1.95 Å, where Si had 4 O at 1.62 Å. At a charge of −2, with one unpaired electron and 87% of the atoms' spin on one Cu, it has 4 O at 1.86 Å, where Si had 4 O at 1.62 Å. At a charge of −1, with two unpaired electrons and 67% of the atoms' spin on one Cu, it has 4 O at 1.78 Å, where Si had 4 O at 1.62 Å. At a charge of 0, with three unpaired electrons and 91% of the atoms' spin on two O and one Cu, it has 4 O at 1.77 to 2.03 Å, where Si had 4 O at 1.62 Å, and lies 0.6 Å off the site.", "The defect's own relaxation in DD-RSH-CAM gained 0.89 eV at +1, 1.57 eV at 0, 0.03 eV at −1, 0.07 eV at −2 and 0.12 eV at −3.", "At a charge of −1 the defect can capture an electron from the conduction-band bottom, which frees 4.91 eV. The atoms then move, by 1.8 amu^½ Å in mass-weighted distance, and give 1.32 eV to phonons, so the emission peaks at 3.59 eV. Of that relaxation, 0.38 eV is the correction for the cell's size, mostly for the ions' polarisation beyond it. The motion and its forces are only those within the cell. By the forces that set off that motion, the phonons' mean energy is 93 meV, and so the Huang–Rhys factor is 14. That makes the band 0.83 eV wide at half its height in the cold, and 0.85 eV at 300 K. The two states' parabolas cross 2.4 eV up, which is the classical barrier to capture without light. Any error in DD-RSH-CAM's gap passes into these energies. Stiff modes rule the phonons' mean energy, so the Huang–Rhys factor is a lower bound. This isn't the light of a transition within Cu's own d or f shells, which wasn't calculated. This hybrid's light, as it's calculated here, wasn't checked against measurement.", "Where Cu has a partly filled d or f shell, its levels are less sure, since its starting structures and spins come from semilocal functionals, and a hybrid too can misplace such a shell.", "The search can miss holes that are trapped on separate anions, and the hybrid was given a further start for them only where its notes say so, on one choice of atoms. So a state with several holes may lie lower than any here, by some tenths of an eV or more, which would move or add levels on the valence band's side."]}, "run_times": ["HSE06 single point, with a search for lower states, in our DFT code, 2 runs (96 atoms): 385 to 1,724 s each on 8 vCPUs (AMD EPYC).", "HSE06 relaxation, with a search for lower states, in our DFT code, 10 runs (96 atoms): 219 to 6,383 s each on 8 vCPUs (AMD EPYC, Intel Xeon).", "HSE06 band edges of the host in our DFT code (12 atoms): 14 s on 16 vCPUs (AMD EPYC).", "HSE06 relaxation of the host's own cell in our DFT code (12 atoms): 37 s on 8 vCPUs (Intel Xeon).", "HSE06 band edges of the host in our DFT code (12 atoms): 145 s on 8 vCPUs (Intel Xeon).", "DD-RSH-CAM single point, with a search for lower states, in our DFT code, 2 runs (96 atoms): 680 to 7,760 s each on 8 vCPUs (AMD EPYC, Intel Xeon).", "DD-RSH-CAM relaxation, with a search for lower states, in our DFT code, 9 runs (96 atoms): 500 to 14,641 s each on 8 vCPUs (AMD EPYC, Intel Xeon).", "DD-RSH-CAM band edges of the host in our DFT code (12 atoms): 18 s on 16 vCPUs (AMD EPYC).", "DD-RSH-CAM relaxation of the host's own cell in our DFT code (12 atoms): 68 s on 8 vCPUs (AMD EPYC).", "DD-RSH-CAM band edges of the host in our DFT code (12 atoms): 216 s on 8 vCPUs (Intel Xeon).", "HSE06 single point of a reference in our DFT code, 2 runs (1 to 2 atoms): 11 to 38 s each on 8 vCPUs (AMD EPYC).", "r²SCAN single point, with a search for lower states, in our DFT code, 6 runs (96 atoms): 43 to 1,011 s each on 8 vCPUs (AMD EPYC, Intel Xeon).", "r²SCAN single point of a reference in our DFT code, 2 runs (1 to 2 atoms): 3 to 4 s each on 8 vCPUs (AMD EPYC).", "G₀W₀ of the host in our DFT code (12 atoms): 8 s on 16 vCPUs (AMD EPYC).", "G₀W₀ of a doped supercell in our DFT code (96 atoms): 71 s on 16 vCPUs (AMD EPYC)."]}